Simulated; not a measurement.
{"formula": "Ca3Cr2O8", "space_group": "C2", "property": "orbital make-up of the electronic states", "method": {"name": "r²SCAN+U (U = 1 eV on Cr), with Löwdin's projections of the states", "program": "our DFT code", "known_error": "In our tests on eleven compounds of Cr to Ni, VASP's U, which acts on other orbitals than our DFT code's, gave the d states 1 to 9 points more of the valence edge, in one made the lowest empty state another band's, and moved the d states' centre up by up to 0.4 eV and the anion's p down by up to 0.6 in the five where those were compared, while another choice of orbitals often changes a share by 10 to 60% of itself."}, "notes": ["Our DFT code projects the states on free atoms' orbitals, made orthogonal by Löwdin's method, and our own script averages over energy, so counts and shares are approximate.", "A shell's centre is the mean energy of the middle 80% of its filled states, over all its element's atoms, and its marks are the means around their 10% and 90% points. Its count includes its share of the bonds, so a formally empty shell has one too.", "What a shell has below the lowest energy that is counted, as in the 2s bands of N, O and F, is left out, so its count can be short.", "Energies are from the valence-band top, and states are counted down to −12 eV. A shell may have gaps between its marks, so its centre is a mean and needn't be a level. Weight in a distant band can pull a mark far out, and the centre too.", "The U lowers the filled states of the shell that it acts on and raises the empty ones, so these figures depend on its size.", "The shares of the highest filled and the lowest empty state are means over any states that are degenerate with them. Those within 0.3 eV can differ, since a flatter band nearby can outweigh that state.", "The rest of the states lies in shells that aren't named, such as most elements' outer s, or in no orbital, as between the atoms. Most metals' empty p shells aren't projected on, so their neighbours' counts and shares take in part of that weight.", "The empty d shell of Ca is projected on for the shares, and not for the counts.", "The d shell of Ca is wide enough to take in part of the neighbours' states, so its weight in the filled states can be too high.", "The remaining notes are on the crystal's structure and ground state.", "r²SCAN+U can choose the wrong magnetic order, or give one to a crystal that really has none.", "With a U, an order of the d orbitals can distort a crystal far more than it really does."], "caution": "The crystal's structure or ground state is in some doubt; see the notes after the results.", "values": {"filled_shells": {"Cr 3d": {"electrons_per_atom": 3.9, "centre_eV": -5.05, "lower_mark_eV": -6.1, "upper_mark_eV": -1.3}, "O 2p": {"electrons_per_atom": 5.0, "centre_eV": -4.1, "lower_mark_eV": -5.8, "upper_mark_eV": -2.5}}, "shares_within_0.3_eV_of_the_valence_band_top_percent": {"Cr 3d": 48, "O 2p": 44, "Ca 3d": 3, "the rest": 5}, "shares_within_0.3_eV_of_the_conduction_band_bottom_percent": {"Cr 3d": 55, "O 2p": 37, "Ca 3d": 3, "the rest": 5}, "shares_of_the_highest_filled_state_percent": {"O 2p": 48, "Cr 3d": 46, "Ca 3d": 2, "the rest": 4}, "shares_of_the_lowest_empty_state_percent": {"Cr 3d": 57, "O 2p": 34, "Ca 3d": 4, "the rest": 5}, "other_spins_edge_below_the_valence_band_top_eV": 2.12, "other_spins_edge_above_the_conduction_band_bottom_eV": 0.92, "top_and_bottom_have_opposite_spins": false}, "structure": {"cell": {"a": 9.536, "b": 5.368, "c": 7.102, "beta": 116.85}, "sites": [["Ca", "2a", 0, 0, 0], ["Ca", "4c", 0.1988, 0.0576, 0.5973], ["Cr", "4c", 0.0971, 0.5557, 0.7893], ["O", "4c", 0.0063, 0.2774, 0.7061], ["O", "4c", 0.0418, 0.7818, 0.321], ["O", "4c", 0.1734, 0.6197, 0.0471], ["O", "4c", 0.2401, 0.5942, 0.7087]], "relaxed_in": "r²SCAN+U (U = 1 eV on Cr)", "starting_structure": "a guess, made by putting other elements into another crystal's structure, and relaxing or resizing it with learned potentials"}, "ground_state": {"method": "r²SCAN+U", "program": "our DFT code", "energy_above_hull_meV_per_atom": 52, "magnetic_order": "ferromagnetic"}, "notes_on_the_results": {"notes": ["The remaining notes are on the crystal's structure and ground state.", "The crystal's relaxation began in space group R-3m with 13 atoms in the primitive cell, and didn't keep that symmetry.", "The electrons with a U may settle in several states, and this is the lowest that a search found in this cell.", "In our tests on oxides of tetravalent or pentavalent Cr, so narrow a gap in r²SCAN with a U was typically a quarter of HSE06's. So it may be several times too narrow, though the only one that we could set against measurement was too wide."]}, "run_times": {"this_property": ["Our DFT code, r²SCAN+U single point with density of states, 2 runs (13 atoms, 7×7×7 k-mesh, 12×12×12 k-mesh for the density of states, spin-polarised): 2.0 to 2.1 min each on 16 vCPUs (AMD EPYC).", "Of these, the runs added for the analysis of the shells (methods run: r²SCAN+U) used 31 vCPU-minutes.", "Of these, the runs added for the analysis of the band edges (methods run: r²SCAN+U) used 33 vCPU-minutes.", "A calculation may also rest on runs that weren't added for it."]}}